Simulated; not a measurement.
{"formula": "LaCuOSe", "space_group": "P4/nmm", "property": "relaxed structure and ground state", "method": {"name": "vdW-DF2", "program": "VASP 6.6.1", "in_general": "The crystal is relaxed with density functional theory in VASP, a plane-wave PAW code, using vdW-DF2, a nonlocal van der Waals functional, with spin. DFT starts from a learned potential's guess (PET-MAD or PET-OMat) where that lies near the starting structure, and from the starting structure too where the guess goes far. A few collinear magnetic orders are tried wherever a moment survives, and the relaxation keeps the starting symmetry unless such an order lowers it. All this is at 0 K, for perfectly ordered crystals, without zero-point energy, spin–orbit coupling or a Hubbard U. VASP gives the energies, forces and stresses, and our own optimiser moves the atoms and the cell, with the stress corrected for the finite cutoff."}, "values": {"volume_Å3_per_atom": 20.15, "density_g_per_cm3": 6.13, "formation_energy_eV_per_atom": -2.156, "band_gap_eV": 1.22, "least_direct_gap_eV": 1.22, "magnetic_order": "none"}, "structure": {"origin_choice": 2, "cell": {"a": 4.181, "c": 9.218}, "sites": [["La", "2c", 0.25, 0.25, 0.3647], ["Cu", "2a", 0.75, 0.25, 0], ["O", "2b", 0.75, 0.25, 0.5], ["Se", "2c", 0.25, 0.25, 0.8267]], "relaxed_in": "vdW-DF2", "starting_structure": "a measured one from the Crystallography Open Database", "before_relaxation": {"space_group": "P4/nmm", "origin_choice": 2, "cell": {"a": 4.067, "c": 8.798}, "sites": [["La", "2c", 0.25, 0.25, 0.3602], ["Cu", "2a", 0.75, 0.25, 0], ["O", "2b", 0.75, 0.25, 0.5], ["Se", "2c", 0.25, 0.25, 0.8302]]}}, "measured": ["Measured at an unlisted temperature: a = 4.067 Å and c = 8.798 Å (Ueda and Hosono, Thin Solid Films 411, 115, 2002; COD 1532344). The relaxed volume is 10.7% larger. In the measured cell, the relaxed fractional coordinates put every atom within 0.04 Å of its measured place."], "notes_on_the_results": {"notes": ["Relaxed LaCuOSe: space group P4/nmm, 8 atoms in the primitive cell, 20.15 Å³ per atom, 6.13 g/cm³", "Neighbours: La has 4 O at 2.43 Å and 4 Se at 3.44 Å. Cu has 4 Se at 2.63 Å and 4 Cu at 2.96 Å [CuSe₄ tetrahedron, angles 105 to 112°]. O has 4 La at 2.43 Å. Se has 4 Cu at 2.63 Å and 4 La at 3.44 Å. The shortest La–La distance is 3.87 Å and La–Cu 3.96 Å.", "Formation energy: −2.156 eV per atom, from double hcp La (space group P6_3/mmc), fcc Cu (space group Fm-3m), O₂ molecules and trigonal Se (space group P3_121).", "Magnetism: no moments survive from a start with parallel spins.", "Band gap (vdW-DF2): 1.22 eV, direct, at Γ."]}, "run_times": {"this_calculation": ["VASP, vdW-DF2 single point, 2 runs (8 atoms): 49 s (32 k-points, spin-polarised, light settings) and 64 s (128 k-points) on 16 vCPUs (AMD EPYC).", "The learned potential PET-OMat, finite-difference Hessian to precondition DFT's relaxation (8 atoms): 7 s on 4 vCPUs (Intel Xeon).", "VASP, vdW-DF2 relaxation (8 atoms, 32 k-points, 4 steps): 1.9 min on 16 vCPUs (AMD EPYC).", "VASP, vdW-DF2 single point with band energies (8 atoms, 64 k-points, bands at 61 k-points): 62 s on 16 vCPUs (AMD EPYC).", "Together these used 78 vCPU-minutes."]}}